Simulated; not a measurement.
{"formula": "MgHgZn2S4", "space_group": "I-42m", "property": "point defect", "of": {"defect": "Hg vacancy"}, "method": {"name": "r²SCAN supercell at one k-point, searched from several starting structures in PBEsol, corrected for its size, and set against HSE06's band edges", "program": "VASP 6.6.1, with our DFT code for the band edges and the permittivity, and pydefect 0.10.1 for the correction", "known_error": "This sort of defect wasn't checked systematically, but donors' levels deeper than 0.1 eV were 0.4 eV from measured ones on average, and anion vacancies' 0.6 eV, and localised holes were up to 0.8 eV too deep; formation energies were 0.5 eV off for Schottky and Frenkel pairs, nearly all in halides, and a like calculation of neutral oxygen vacancies was 0.8 eV off."}, "notes": ["At a charge of 0 or above, the vacancy's holes can bond the anions around it in many ways. So further starting structures brought those anions together, or moved one towards the empty site. The most promising new structures, if any, were also relaxed in r²SCAN, and count where it finds them clearly lower. A still lower one isn't ruled out.", "The remaining notes are on the crystal's structure and ground state.", "The gap in r²SCAN is typically 20 to 30% too narrow, by our tests."], "caution": "Some of these results are doubtful; see the notes after them.", "structure": {"cell": {"a": 5.544, "c": 11.337}, "sites": [["Mg", "2a", 0, 0, 0], ["Hg", "2b", 0, 0, 0.5], ["Zn", "4d", 0, 0.5, 0.25], ["S", "8i", 0.2406, 0.2406, 0.1358]], "relaxed_in": "r²SCAN", "starting_structure": "a calculated one from the Alexandria database"}, "values": {"host_band_gap_eV": 2.68, "stable_charges": [2, 0, -1, -2], "further_charges_may_be_stable": true, "transition_levels": [{"charges": "+2/0", "above_valence_band_eV": 0.61, "below_conduction_band_eV": 2.07}, {"charges": "0/-1", "above_valence_band_eV": null, "below_conduction_band_eV": null}, {"charges": "-1/-2", "above_valence_band_eV": 1.33, "below_conduction_band_eV": 1.34, "kind": "hole localised at the defect"}], "formation_energy_with_fermi_level_at_valence_band_top_eV": {"+4": 1.55, "+2": 1.28, "0": 2.5, "-1": 3.23, "-2": 4.56}, "formation_energy_with_fermi_level_in_mid_gap_eV": 1.88, "growth_for_these_energies": {"favours_the_defect": "most", "chemical_potentials_from_elements_at_0_K_eV": {"Hg": -0.48}, "in_equilibrium_with": ["the phases into which the crystal would decompose, in its place", "elemental S", "solid HgS from the Materials Project"]}, "opposite_growth": {"chemical_potentials_from_elements_at_0_K_eV": {"Hg": 0.0}, "in_equilibrium_with": ["the phases into which the crystal would decompose, in its place", "elemental Hg"], "adds_to_formation_energy_eV": 0.48}, "unpaired_electrons": {"+2": 0, "0": 0, "-1": 1, "-2": 0}, "capture_of_a_carrier": {"charge_before": -1, "captures": "electron", "zero_phonon_line_eV": 1.34, "relaxation_energy_eV": 0.51, "mean_phonon_energy_meV": 27, "huang_rhys_factor": 18.9, "classical_barrier_to_nonradiative_capture_eV": 0.34, "emission_peak_if_radiative_eV": 0.83, "emission_width_at_300_K_eV": 0.4}}, "ground_state": {"method": "r²SCAN", "program": "our DFT code", "energy_above_hull_meV_per_atom": 31, "magnetic_order": "none"}, "notes_on_the_results": {"notes": ["Charges from +4 to −2 were calculated, in a supercell of 48 atoms whose images lie 10.4 Å apart. There, at one mean-value k-point, away from Γ, VASP relaxed 35 defect structures with PBEsol, and then, with r²SCAN, the best at each charge that the defect held. A relaxation stops, often at its first step in the second functional, once it is predicted to gain under 4 meV more in the first or 8 meV in the second, and that gain is counted. One that runs out of steps may have up to 50 meV left. The size correction (after Kumagai and Oba) uses a static permittivity of 9.9.", "Aligned by the mean electrostatic potential, HSE06's valence-band top lies 0.42 eV below r²SCAN's, and its conduction-band bottom 0.19 eV above r²SCAN's, whose gap is 2.07 eV with the supercell's settings. These values leave out spin–orbit coupling, which hardly changes the ground state's gap. Unless it is said below, a deep level stays put while those edges move, so its depth changes by that edge's shift.", "The level (+2/0) takes more than one electron at once, and there the charge +1 lies at most 0.61 eV higher (which is what a free hole adds to the charge of 0), so the size of any negative U isn't known. The level (0/−1) isn't settled, since if the localised hole comes out too deep, it comes out too near the valence band. The crossing (0/−2) doesn't depend on that, and lies 1.03 eV above the valence-band top. At the level (−1/−2) the hole is localised on a single S (one with 1 Mg and 2 Zn neighbours). Its energy is taken from the orbital that it empties, in the distorted cell with that orbital filled, since r²SCAN would spread it out, and moves with the valence-band top from r²SCAN to HSE06.", "At a charge of −2, its 4 nearest S (at first 2.55 Å away) move about 0.15 Å inwards. At a charge of 0, one S atom nearby moves 1.1 Å towards the site, and then has 1 S at 2.11 Å, 1 Zn at 2.39 Å and 1 Mg at 2.47 Å, while one other S atom moves 1.0 Å towards the site. At a charge of +2, one S atom nearby moves 3.1 Å, into the empty site, and then has 2 S at 2.15 Å. At a charge of −1 the defect has the localised hole. 69% of its orbital is on one S. The S's 2 bonds to Zn, of 2.28 Å, lengthen by 0.10 Å, and its bond to Mg, of 2.38 Å, lengthens by 0.10 Å. The S moves 0.27 Å relative to those neighbours.", "At a charge of +4 it or the atoms near it can rearrange, but the best such structure that was found misses being stable by 0.27 eV where it comes nearest: one S atom nearby moves 2.7 Å, into the empty site, and then has 3 S at 2.07 to 2.12 Å.", "These energies put the crystal 31 meV per atom above its competing phases of other formulas, so it is taken as level with them, which narrows the chemical potentials' range or fixes them.", "At a charge of −1 the defect can capture an electron from the conduction-band bottom, which frees 1.34 eV. The atoms then move, by 3.3 amu^½ Å in mass-weighted distance, and give 0.51 eV to phonons, so the emission peaks at 0.83 eV. Of that relaxation, 0.16 eV is the correction for the cell's size, mostly for the ions' polarisation beyond it. The motion and its forces are only those within the cell. By the forces that set off that motion, the phonons' mean energy is 27 meV, and so the Huang–Rhys factor is 19. That makes the band 0.28 eV wide at half its height in the cold, and 0.40 eV at 300 K. The two states' parabolas cross 0.34 eV up, which is the classical barrier to capture without light. Any error in HSE06's gap passes into these energies. Stiff modes rule the phonons' mean energy, so the Huang–Rhys factor is a lower bound. In our tests in GaN, this method's emission peaks were 0.15 to 0.9 eV too low.", "These further numbers aren't settled. A state at a charge of +3 isn't counted, since this method can't put a further, loosely held hole on the same footing as the trapped first one. If it is counted, then by r²SCAN's own states, at +4, +3, +2, +1, 0, −1 and −2, without the trapped one, (+3/+2) lies 0.09 eV above the valence-band top.", "These numbers aren't settled, and are only for information. Counted from the valence-band top, the runs put the level (0/−1) at 0.73 eV.", "With the Fermi level less than 0.40 eV below the conduction-band bottom its energy is below zero, so it would form until it had pushed the Fermi level back.", "The size correction reaches 2.1 eV, so the energy at a charge of +4 is less sure. Only the nearest neighbours are listed, so longer bonds may be left out. HSE06 often makes so wide a gap too narrow, by a few tenths of an eV or, in the widest, by over 2 eV, so levels may lie further from one edge or both than is given, and one just inside the true gap may be missed. The edges' error also passes into the formation energies of charged states, and of those with a shallow or localised carrier."]}, "run_times": {"this_property": ["Our DFT code, r²SCAN single point (8 atoms, 75 k-points): 6 s on 4 vCPUs (AMD EPYC).", "Our DFT code, HSE06 single point (8 atoms, 75 k-points): 24 s on 16 vCPUs (AMD EPYC).", "Our DFT code, r²SCAN single point with band energies (8 atoms, 147 k-points, bands at 4 k-points): 8 s on 4 vCPUs (AMD EPYC).", "Our DFT code, r²SCAN DFPT Γ-point phonons, permittivity and Born charges with their ground state (8 atoms, 5×5×5 k-mesh, further k-points of its own for the field's response): 35 s on 16 vCPUs (AMD EPYC).", "pydefect, finite-size charge corrections, 42 runs: 2 to 3 s each on 4 vCPUs (AMD EPYC), summing to 90 s.", "Its runs, timed or not, include those on the perfect crystal, and any on an element, but not those behind its hull of competing phases."]}}